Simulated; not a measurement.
{"material": "amorphous Ge₁₆In₁₂Te₇₂", "family": "selector and phase-change alloys", "design": {"base": "Te", "second": "In", "second_percent": 12, "third": "Ge", "third_percent": 16, "fourth": null, "fourth_percent": 0}, "nominal_atomic_percent": {"Ge": 16.0, "In": 12.0, "Te": 72.0}, "method": "A learned potential (a NEP) cooled 6 melts of about 100 atoms (starting temperature 1200 K) at 0.7 K/ps, under 0.3 GPa, and another, PET-MAD, annealed them. r²SCAN+rVV10 then relaxed each glass's atoms and volume at 0 K. The melts were cooled under a load, which was chosen to bring six trial glasses near their measured densities. So fast a quench leaves more disorder than a real glass has, and the composition may really crystallise or unmix. VASP then calculated the cells in r²SCAN+rVV10 at one k-point, without spin. A cell counts as relaxed if no force is over 0.15 eV/Å. A learned potential proposes how the ions follow a strain or a field, and directions in which it slides are pinned. That can leave one cell's modulus a fifth too high. The moduli are Voigt's averages, an upper bound. Neighbours are counted within 0.4 Å of the sum of their covalent radii but not across four-membered rings, and their means are over the atoms. The mean bond length averages each kind of bond's median. The formation energy is from the elements' crystals and molecules, whose runs had their own cutoff and k-meshes, with no correction. The electrons' responses are plain r²SCAN's. The spectrum is of independent electrons on a finer mesh, with the empty bands raised by HSE06's shift. Tauc's line is fitted where α is 100,000 to 400,000 per cm. The index is at 1550 nm, from that spectrum alone. The index leaves out the defects' absorption, below the Tauc gap or under 0.25 eV in r²SCAN. A nearly gapless cell's index can be a fifth from the others'.", "check_against_measurements": {"summary": "Against measurements on chalcogenide films and glasses, this method's mean error, and its root-mean-square error in a change, were: density 3% low and 4% (32 cases, and 1 with no value); Young's modulus 14% low and 20% (32 cases); index 7% high and 11% (18 cases); dielectric constant κ 4% high and 24% (8 cases, and 2 with no value); Tauc gap 22% low and 29% (27 cases). Over amorphous materials of all sorts, they were 1% high and 2% for 50 bond lengths, and 1% high and 13% for 53 coordination numbers. Between like materials the Tauc gap did no better than predicting no change. There were too few cases to judge dielectric constant κ. No formation energy or thermal conductivity was compared.", "properties": {"density": {"bar": "met", "least_change_taken_as_resolved": "10%"}, "Young's modulus": {"bar": "missed, with an error in a change of 20%, against a bar of 13% and 44% for predicting no change", "least_change_taken_as_resolved": "22%"}, "refractive index": {"bar": "missed, with an error in a change of 11%, against a bar of 3.5% and 22% for predicting no change", "least_change_taken_as_resolved": "13%"}, "mean bond length": {"bar": "missed, with an error in a change of 2.7% among films, against a bar of 2% and 22% for predicting no change", "least_change_taken_as_resolved": "4%"}, "mean coordination number": {"bar": "missed, with an error in a change of 13% (15% among films), against a bar of 10% and 69% for predicting no change", "least_change_taken_as_resolved": "17%"}}, "failed": {"Tauc gap, between like materials": "an error in a change of 29%, against a bar of 9% and 24% for predicting no change"}}, "remarks": ["Tauc's line is fitted to the cells' mean r²SCAN spectrum of independent electrons, raised by that much, where α is 100,000 to 400,000 cm⁻¹."], "density_g_per_cm3": {"mean": 5.577, "standard_error": 0.02, "cells": 6}, "youngs_modulus_gpa": {"mean": 20.698, "standard_error": 0.725, "cells": 6}, "refractive_index": {"mean": 4.308, "standard_error": 0.036, "cells": 4}, "tauc_gap_ev": {"mean": 0.638, "standard_error": 0.028, "cells": 4}, "mean_coordination": {"mean": 2.847, "standard_error": 0.028, "cells": 6}, "mean_bond_length_angstrom": {"mean": 2.78, "standard_error": 0.005, "cells": 6}, "formation_energy_ev_per_atom": {"mean": -0.044, "standard_error": 0.002, "cells": 6}, "reuss_lower_bound_on_youngs_modulus_gpa": 18.695, "neighbours": {"Ge": {"Ge": {"number": 0.062, "median_distance_angstrom": 2.542}, "In": {"number": 0.021, "median_distance_angstrom": 2.784}, "Te": {"number": 3.542, "median_distance_angstrom": 2.656}}, "In": {"Ge": {"number": 0.028, "median_distance_angstrom": 2.784}, "Te": {"number": 4.194, "median_distance_angstrom": 2.867}}, "Te": {"Ge": {"number": 0.787, "median_distance_angstrom": 2.656}, "In": {"number": 0.699, "median_distance_angstrom": 2.867}, "Te": {"number": 0.958, "median_distance_angstrom": 2.86}}}, "spectrum": {"note": "Near and below the gap it includes the defect states that so fast a quench leaves.", "photon_energy_ev": [0.1, 0.6, 1.1, 1.6, 2.1, 2.6, 3.1, 3.6], "epsilon_2": [0.0, 0.311, 6.063, 11.934, 15.201, 15.315, 13.539, 11.958]}, "notes_on_the_results": {"remarks": ["Cell 1 gave no response to a field. The electrons didn't reach self-consistency.", "Cell 2 gave no response to a field. The electrons didn't reach self-consistency.", "Cell 4 gave no response to a field. The electrons didn't reach self-consistency.", "HSE06's highest filled and lowest empty levels at Γ, which may be a defect's, lie 0.66, 0.82, 0.75, 0.97 eV apart in the cells. It puts the six levels on each side of the gap 0.32 eV further apart, on average, than r²SCAN does.", "The cells' own indices are 4.242, 4.390, 4.343, 4.260, and those cells' mean density is 5.568 g/cm³.", "These cells' mean spectrum absorbs at the index's wavelength (α is about 20,000 cm⁻¹), so that figure is the real part."]}, "run_times": ["melt and quench on a learned NEP in LAMMPS, and an anneal on PET-MAD-S 1.6, 6 runs (100 atoms): 867 to 1,264 s each on 4 vCPUs (AMD EPYC).", "r²SCAN+rVV10 relaxation in VASP, 6 runs (100 atoms): 608 to 2,380 s each on 16 vCPUs (AMD EPYC, Intel Xeon).", "r²SCAN response to a field in VASP, with no result, 3 runs: 8,285 to 10,325 s each on 16 vCPUs (AMD EPYC).", "r²SCAN+rVV10 elastic constants in VASP, 6 runs (100 atoms): 800 to 1,812 s each on 16 vCPUs (AMD EPYC, Intel Xeon).", "HSE06 levels in VASP, 4 runs (100 atoms): 182 to 348 s each on 16 vCPUs (AMD EPYC).", "r²SCAN optical spectrum in VASP, 4 runs (100 atoms): 598 to 1,508 s each on 16 vCPUs (AMD EPYC).", "r²SCAN response to a field in VASP (100 atoms): 2,819 s on 16 vCPUs (AMD EPYC).", "r²SCAN+rVV10 force constants in VASP (100 atoms): 935 s on 16 vCPUs (Intel Xeon)."]}